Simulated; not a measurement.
{"formula": "ScHfRhCu", "space_group": "F-43m", "property": "optical response and colour of a metal", "method": {"name": "r²SCAN", "program": "dft", "known_error": "In our tests on 21 metals, its reflectance near 633 nm missed the measured one by 4 percentage points in the median, but by 19 to 28 in copper, TiN and AuAl₂, and in an earlier test by 38 in VN."}, "notes": ["The spectrum is that of independent particles, without local fields or spin–orbit coupling. The free electrons' damping isn't calculated, but taken as 0.1 eV. The transitions between bands are smeared by 0.1 eV, and their lifetimes, which would smooth peaks and dips, are left out.", "A reflectance is a flat surface's at normal incidence, and the colour is that of its mirror reflection in daylight. They and ε are means over polarisations. The film is free-standing and has that mean ε, and the sunlight is AM1.5G. The sphere is far smaller than the wavelength, and a value for a range is a mean over photon energy. The dip is the lowest clear local minimum from 390 to 750 nm, and its place is only rough.", "r²SCAN puts the filled d bands of Cu too high, so any transitions from them begin too low, in a true metal by some tenths of an eV.", "The lowest plasmon is taken as the first energy at which ε₁ rises through zero with an ε₂ under 2, or under 5 if that zero is sharp. The strongest peak of energy loss can lie far higher. Over 8 eV ε₁ often grazes zero, so the plasmon can be many eV wide, and another zero could have counted. Its energy hasn't been tested against measurement."], "structure": {"cell": {"a": 6.469}, "sites": [["Sc", "4a", 0, 0, 0], ["Hf", "4b", 0.5, 0.5, 0.5], ["Rh", "4c", 0.25, 0.25, 0.25], ["Cu", "4d", 0.75, 0.75, 0.75]], "relaxed_in": "r²SCAN", "starting_structure": "a calculated one from the Alexandria database"}, "values": {"unscreened_plasma_energy_of_free_electrons_eV": 4.99, "lowest_plasmon_eV": 13.18, "interband_onset_eV": null, "reflectance_percent": {"450 nm": 29, "550 nm": 41, "633 nm": 42, "650 nm": 45}, "permittivity_at_633_nm": {"ε1": -1.0, "ε2": 8.6}, "dip_in_reflectance": {"wavelength_nm": 460, "reflectance_percent": 28}, "interband_ε2": {"0.5 eV": 91, "0.75 eV": 52, "1 eV": 26, "1.25 eV": 12, "1.5 eV": 8.4, "2 eV": 8.3, "3 eV": 7.8, "5 eV": 11}, "plasmonic_quality_−ε1/ε2_at_633_nm": 0.12, "colour_CIELAB": {"L*": 69, "a*": -3, "b*": 12, "C*": 13}, "sunlight_absorbed_by_an_opaque_piece_percent": 42, "daylight_through_a_10_nm_film_percent": 43, "absorption_of_a_small_sphere_in_water_um2_per_um3": {"400 to 700 nm": 21, "700 to 1350 nm": 8.3}, "mean_interband_ε2_from_800_to_2500_nm": 35}, "ground_state": {"method": "r²SCAN", "program": "dft", "energy_above_hull_meV_per_atom": 50, "magnetic_order": "none"}, "notes_on_the_results": {"notes": ["The mean ε₁ first rises through zero at 2.03 eV, but with an ε₂ of 8.7 that is too damped to count as a plasmon. The lowest zero that is sharp, or has little loss, is the plasmon at 13.18 eV.", "Up to 8 eV, the mean ε₂ of the transitions between bands has a local peak of 15 at 4.6 eV. It is already over 1 at 0.3 eV, the lowest energy that is looked at, so no onset is given. A clear window, in which it stays under 1 just above the plasmon, is looked for only where the plasmon lies under 5 eV.", "Between 0.5 and 5 eV, a small sphere of it in water absorbs with its most prominent peak at 2.52 eV, where its cross-section for each volume is 26 μm² per μm³ and ε is 1.1 + 7.6i. By 5 eV that cross-section has risen further, to 46. The sphere's plasmon needs ε₁ near −3.5 and a small ε₂."]}, "run_times": {"this_property": ["r²SCAN single point with independent-particle optics (4 atoms, 1,024 k-points, 73 bands, k·p interpolation between the k-points): 26 s on 4 vCPUs (AMD EPYC)."]}}